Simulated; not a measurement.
{"formula": "C12H28O4P2PtS4", "space_group": "P-1", "property": "electric field gradients and quadrupole couplings", "method": {"name": "r²SCAN+rVV10", "program": "dft", "known_error": "In our tests on 74 crystals, 83 quadrupole couplings of various elements lay typically 10% from the measured ones, and within 25% four times in five, though small ones can be far off."}, "notes": ["The gradients are for atoms at rest. Vzz is the tensor's principal value of largest size. A coupling is the size of eQVzz/h, for the isotope's tabulated quadrupole moment Q (Stone, IAEA, INDC(NDS)-0833, 2021). A site's number counts its element's sites in the structure's order.", "Spin–orbit coupling is left out, which can move the gradients at and beside Pt. In our tests it moved some heavy elements' by next to nothing, and Bi's in Bi₂Se₃ by over half.", "Our tests had no ²H. Where water or a CH₃, NH₃ or NH₄ group turns, a measured coupling is an average, and can be far smaller.", "The remaining notes are on the crystal's structure and ground state.", "In a crystal of molecules, the gap in r²SCAN+rVV10 was typically 35 to 45% narrower than by G₀W₀ in our tests."], "caution": "Some of these results are doubtful; see the notes after them.", "structure": {"cell": {"a": 6.161, "b": 8.22, "c": 10.717, "alpha": 101.08, "beta": 95.54, "gamma": 96.51}, "sites": [["Pt", "1a", 0, 0, 0], ["H", "2i", 0.0104, 0.4235, 0.3135], ["H", "2i", 0.0234, 0.1691, 0.4894], ["H", "2i", 0.0528, 0.5941, 0.0862], ["H", "2i", 0.1102, 0.666, 0.8454], ["H", "2i", 0.1935, 0.4794, 0.7618], ["H", "2i", 0.1928, 0.3646, 0.5216], ["H", "2i", 0.221, 0.2043, 0.3026], ["H", "2i", 0.2794, 0.1979, 0.5883], ["H", "2i", 0.2732, 0.3521, 0.0708], ["H", "2i", 0.3636, 0.7907, 0.5152], ["H", "2i", 0.3994, 0.4366, 0.2289], ["H", "2i", 0.3761, 0.7994, 0.6831], ["H", "2i", 0.4419, 0.5499, 0.1062], ["H", "2i", 0.4351, 0.6182, 0.5794], ["C", "2i", 0.0538, 0.5481, 0.7774], ["C", "2i", 0.1229, 0.5536, 0.1711], ["C", "2i", 0.1937, 0.2294, 0.5038], ["C", "2i", 0.3085, 0.1748, 0.3876], ["C", "2i", 0.3218, 0.4681, 0.1423], ["C", "2i", 0.4511, 0.7548, 0.5969], ["P", "2i", 0.1812, 0.8815, 0.2344], ["O", "2i", 0.1998, 0.706, 0.2702], ["O", "2i", 0.2947, 0.9912, 0.3666], ["S", "2i", 0.1284, 0.0768, 0.8174], ["S", "2i", 0.3289, 0.92, 0.0809]], "relaxed_in": "r²SCAN+rVV10", "starting_structure": "a measured one from the Crystallography Open Database"}, "values": {"sites": {"Pt": {"Vzz_1e21_V_per_m2": null}, "H1": {"Vzz_1e21_V_per_m2": 2.81, "asymmetry": 0.03, "isotope": "2H", "quadrupole_coupling_size_MHz": 0.194, "highest_NQR_line_MHz": 0.147}, "H2": {"Vzz_1e21_V_per_m2": 2.79, "asymmetry": 0.02, "isotope": "2H", "quadrupole_coupling_size_MHz": 0.192, "highest_NQR_line_MHz": 0.146}, "H3": {"Vzz_1e21_V_per_m2": 2.6, "asymmetry": 0.11, "isotope": "2H", "quadrupole_coupling_size_MHz": 0.18, "highest_NQR_line_MHz": 0.14}, "H4": {"Vzz_1e21_V_per_m2": 2.72, "asymmetry": 0.03, "isotope": "2H", "quadrupole_coupling_size_MHz": 0.188, "highest_NQR_line_MHz": 0.142}, "H5": {"Vzz_1e21_V_per_m2": 2.81, "asymmetry": 0.03, "isotope": "2H", "quadrupole_coupling_size_MHz": 0.194, "highest_NQR_line_MHz": 0.147}, "H6": {"Vzz_1e21_V_per_m2": 2.82, "asymmetry": 0.03, "isotope": "2H", "quadrupole_coupling_size_MHz": 0.195, "highest_NQR_line_MHz": 0.148}, "H7": {"Vzz_1e21_V_per_m2": 2.57, "asymmetry": 0.1, "isotope": "2H", "quadrupole_coupling_size_MHz": 0.178, "highest_NQR_line_MHz": 0.138}, "H8": {"Vzz_1e21_V_per_m2": 2.75, "asymmetry": 0.03, "isotope": "2H", "quadrupole_coupling_size_MHz": 0.19, "highest_NQR_line_MHz": 0.144}, "H9": {"Vzz_1e21_V_per_m2": 2.71, "asymmetry": 0.03, "isotope": "2H", "quadrupole_coupling_size_MHz": 0.187, "highest_NQR_line_MHz": 0.142}, "H10": {"Vzz_1e21_V_per_m2": 2.76, "asymmetry": 0.04, "isotope": "2H", "quadrupole_coupling_size_MHz": 0.191, "highest_NQR_line_MHz": 0.145}, "H11": {"Vzz_1e21_V_per_m2": 2.83, "asymmetry": 0.03, "isotope": "2H", "quadrupole_coupling_size_MHz": 0.195, "highest_NQR_line_MHz": 0.148}, "H12": {"Vzz_1e21_V_per_m2": 2.77, "asymmetry": 0.03, "isotope": "2H", "quadrupole_coupling_size_MHz": 0.191, "highest_NQR_line_MHz": 0.145}, "H13": {"Vzz_1e21_V_per_m2": 2.78, "asymmetry": 0.03, "isotope": "2H", "quadrupole_coupling_size_MHz": 0.192, "highest_NQR_line_MHz": 0.145}, "H14": {"Vzz_1e21_V_per_m2": 2.82, "asymmetry": 0.03, "isotope": "2H", "quadrupole_coupling_size_MHz": 0.195, "highest_NQR_line_MHz": 0.148}, "C1": {"Vzz_1e21_V_per_m2": 0.73, "asymmetry": 0.46}, "C2": {"Vzz_1e21_V_per_m2": 5.43, "asymmetry": 0.06}, "C3": {"Vzz_1e21_V_per_m2": 0.63, "asymmetry": 0.51}, "C4": {"Vzz_1e21_V_per_m2": 5.44, "asymmetry": 0.08}, "C5": {"Vzz_1e21_V_per_m2": 0.75, "asymmetry": 0.33}, "C6": {"Vzz_1e21_V_per_m2": 0.76, "asymmetry": 0.78}, "P": {"Vzz_1e21_V_per_m2": 1.7, "asymmetry": 0.94}, "O1": {"Vzz_1e21_V_per_m2": 14.1, "asymmetry": 0.73, "Vzz_axis": "at 24° to its shortest bond (to C)", "isotope": "17O", "quadrupole_coupling_size_MHz": 8.7, "highest_NQR_line_MHz": 2.41}, "O2": {"Vzz_1e21_V_per_m2": 14.2, "asymmetry": 0.72, "Vzz_axis": "at 24° to its shortest bond (to C)", "isotope": "17O", "quadrupole_coupling_size_MHz": 8.81, "highest_NQR_line_MHz": 2.44}, "S1": {"Vzz_1e21_V_per_m2": -15.4, "asymmetry": 0.94, "isotope": "33S", "quadrupole_coupling_size_MHz": 25.8, "highest_NQR_line_MHz": 14.7}, "S2": {"Vzz_1e21_V_per_m2": -15.2, "asymmetry": 0.96, "isotope": "33S", "quadrupole_coupling_size_MHz": 25.4, "highest_NQR_line_MHz": 14.5}}}, "ground_state": {"method": "r²SCAN+rVV10", "program": "dft", "energy_above_hull_meV_per_atom": 72, "magnetic_order": "none"}, "notes_on_the_results": {"notes": ["In 10²¹ V/m², Vzz comes out as −5.06 (asymmetry 0.74) at Pt. That isn't given as a value, since it's what is left of large parts that cancel, on which our codes have disagreed.", "By Löwdin's projections, O1's p orbital along the axis of Vzz holds 1.36 electrons, and the two across it 1.76 each on average; O2's p orbital along the axis of Vzz holds 1.35 electrons, and the two across it 1.76 each on average. These counts move charge from anions to cations, so they compare only between sites with like neighbours, and to about 0.03 electron. In our tests such counts followed large changes of a gradient, but not always those of about 10%.", "Where the asymmetry is near 1, Vzz's sign and axis say little.", "The remaining notes are on the crystal's structure and ground state.", "Its volume ends 6% smaller than in the measured structure from which it began. The calculation leaves out thermal and zero-point expansion."]}, "run_times": {"this_property": ["r²SCAN+rVV10 single point with electric field gradients (51 atoms, 84 k-points): 29 s on 16 vCPUs (AMD EPYC).", "r²SCAN+rVV10 single point (51 atoms, 84 k-points): 29 s on 16 vCPUs (AMD EPYC).", "Together these used 15 vCPU-minutes."]}}